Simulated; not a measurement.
{"material": "amorphous SiO₂/largely crystalline HfO₂ with an oxide layer of 50% La and 50% Tm", "family": "dipole layers between amorphous silica and largely crystalline hafnia", "design": {"dopant": "La", "codopant": "Tm", "share": 50}, "added_cations_1e14_per_cm2": {"La": 3.63, "Tm": 3.63}, "method": "Learned potentials made this structure. NEP89 quenched the two films, and PET-MAD relaxed them, and then, with every mass set to 25 u, melted the middle of the stack at 5000 K, held it at 3200 K for 4.5 ps, cooled it to 1400 K in 9 ps and then to 100 K, and relaxed it. r²SCAN in our DFT code at 500 eV (PAW, Γ point, dipole correction) then relaxed it for up to 12 steps, towards 0.12 eV/Å. Atoms tagged 0 stayed where the potentials put them, and those tagged 2 moved as one body. The undoped stacks' and crystalline oxides' values were calculated beforehand in our DFT code, with the same PAW files. A threshold shift is the vacuum step of a blank, which is the same stack with a layer of HfO₂, less this stack's. The learned potential is poor for open 4f shells, so it melted Lu in place of Tm, and only the DFT relaxation tells the two apart. There Tm is trivalent, with its 4f electrons held in the core, so their levels are left out of the gap.", "check_against_measurements": "This method missed its check: for six elements, differences between mean shifts were 0.32 V off, where 0.25 was allowed and predicting no change gives 0.44. That supports a large change's direction, and not its size. The other quantities are unchecked. No measured shift was compared for Tm.", "limits": "There is no silicon channel, gate metal or fixed charge, and the layer was put at the interface by hand. The potentials have no explicit long-range electrostatics. PET-MAD's energies favour large dipoles more than r²SCAN's do, so it probably exaggerates differences between layers. The slab's free faces can set its gap. The melt's height is fixed by an assumed volume for each oxide, which the added thickness mostly repeats.", "note": "This is one small glass. Its step scatters from glass to glass by 0.6 to 1.2 V, depending on the layer, so only the mean of many is a prediction. A state's shares are as our DFT code divides it among the atoms, and another division would give other shares.", "caution": "Some of these results are doubtful; see the notes after them.", "zero_of_the_shifts": "The blank only adds HfO₂ to HfO₂, which should shift nothing, yet its vacuum step lies 0.26 ± 0.05 V from that of the stack with no layer, for an unknown cause. So the zero of these shifts is unsure by about that much, and those from the blank were mostly more negative than the measured ones.", "threshold_shift_of_all_cells_V": {"mean": -0.441, "standard_error": 0.075, "cells": 128, "mean_from_the_stack_with_no_layer": -0.177}, "r2SCAN": {"vacuum_step_hafnia_less_silica_eV": -1.069, "slab_gap_eV": 3.943, "highest_filled_state_shares": {"O": 0.95, "Si": 0.04, "Hf": 0.0, "Tm": 0.0, "La": 0.01}, "lowest_empty_state_shares": {"O": 0.39, "Si": 0.0, "Hf": 0.6, "Tm": 0.0, "La": 0.0}, "threshold_shift_V": -0.539, "largest_force_left_eV_per_angstrom": 0.094, "dopants": {"La": {"effective_coordination_number": 4.66, "oxygen_bond_angstrom": 2.404, "share_of_its_oxygens_on_Si": 0.46, "share_of_its_oxygens_on_Hf": 0.38}, "Tm": {"effective_coordination_number": 5.0, "oxygen_bond_angstrom": 2.203, "share_of_its_oxygens_on_Si": 0.33, "share_of_its_oxygens_on_Hf": 0.56}}, "Si_O_Si_bridges": 43, "oxygens_on_one_Si": 10, "O_O_bonds": 0}, "structure_from_the_learned_potentials": {"cell_angstrom": [10.5, 10.5, 29.0], "elements": "O O O Si O Si O Si O O O Si Si O Si O Si O O Si O O O Si Si O O O Si Si O Si O Si O Si O Si O Si O O Si O Si O O O O Si O O O O O O O O O O Si O Si O Si O O O O O Si O Hf Hf O Hf O O O O O O Hf O Hf Hf O Hf O Hf O O O O O Hf Hf Hf O O Hf O Hf O O O O Hf Hf O O O Hf O O O Hf O O Hf O O O Hf O O O O O O Hf O Hf O O O Hf O O Hf O O Hf O Tm O La La O O La O La O O Tm O O O Tm O O Tm O", "tags": "11101001101000111110100100000011100101010110010010110101001111001000111022211212212212111122111211121212112121212212112221222121211121221212122111111111111111111111", "positions_angstrom": [[2.48, 5.778, 9.72], [3.59, 1.742, 11.674], [2.768, 10.472, 9.49], [3.048, 6.274, 8.318], [5.768, 5.95, 9.757], [3.704, 4.766, 5.853], [3.866, 1.414, 7.364], [3.478, 0.208, 10.954], [3.688, 6.582, 14.534], [5.513, 8.206, 5.238], [6.837, 5.104, 12.012], [8.765, 9.824, 6.171], [5.03, 0.634, 8.18], [2.208, 0.648, 5.414], [1.292, 8.784, 11.533], [4.586, 9.638, 11.672], [5.645, 7.264, 8.86], [4.999, 0.387, 9.795], [8.425, 1.514, 9.729], [8.962, 6.721, 6.362], [7.145, 10.374, 11.339], [8.94, 5.704, 7.642], [10.147, 10.12, 5.327], [2.025, 5.839, 11.283], [7.987, 1.631, 8.158], [7.657, 6.452, 5.392], [0.04, 3.918, 8.799], [5.44, 9.821, 7.289], [5.764, 9.775, 5.682], [8.961, 4.293, 8.438], [2.216, 10.135, 11.929], [5.872, 9.744, 10.687], [0.614, 1.306, 9.073], [3.611, 1.467, 5.763], [2.461, 5.691, 5.25], [6.413, 4.675, 10.519], [8.666, 0.412, 7.361], [8.202, 1.151, 11.312], [1.766, 6.825, 7.497], [1.218, 10.312, 8.983], [6.324, 6.992, 7.436], [5.134, 3.591, 10.499], [3.57, 3.319, 10.964], [6.371, 1.542, 8.23], [6.106, 6.777, 5.83], [3.44, 9.382, 14.83], [8.414, 3.063, 7.508], [5.112, 5.533, 5.427], [0.691, 9.161, 10.04], [1.471, 6.856, 5.888], [6.224, 8.496, 9.748], [9.51, 0.457, 11.962], [4.819, 0.511, 5.086], [3.09, 4.625, 11.88], [8.879, 8.308, 6.767], [2.348, 2.461, 14.958], [3.632, 4.993, 7.474], [3.628, 3.132, 5.441], [0.158, 8.771, 12.677], [0.103, 2.839, 11.223], [3.635, 7.93, 15.531], [7.877, 4.37, 9.729], [1.202, 9.896, 5.833], [1.726, 8.403, 5.353], [9.927, 10.122, 13.281], [1.096, 9.805, 7.437], [4.09, 7.516, 8.517], [7.354, 10.024, 5.354], [7.637, 2.347, 12.207], [2.418, 3.07, 9.834], [0.772, 2.79, 9.789], [10.402, 6.494, 5.62], [4.213, 9.36, 23.48], [9.47, 9.355, 23.492], [5.36, 0.607, 23.914], [3.191, 9.352, 19.679], [1.833, 4.079, 20.245], [0.434, 2.355, 22.095], [1.922, 7.521, 20.145], [5.685, 5.859, 22.094], [5.356, 4.11, 23.909], [4.387, 7.572, 19.709], [4.209, 5.856, 23.479], [8.216, 2.355, 21.909], [5.807, 0.616, 18.139], [1.551, 0.607, 22.377], [7.396, 4.168, 20.056], [5.662, 7.624, 18.081], [8.181, 5.814, 14.662], [8.408, 6.157, 19.802], [0.436, 9.357, 22.096], [8.211, 5.859, 21.908], [1.834, 0.73, 20.28], [9.506, 0.32, 19.712], [7.389, 6.321, 18.057], [1.546, 7.606, 22.373], [6.094, 4.041, 18.343], [3.331, 2.389, 19.716], [6.997, 7.615, 20.288], [2.92, 0.612, 23.852], [0.626, 0.77, 18.597], [0.113, 7.601, 23.907], [3.357, 5.803, 19.744], [5.355, 7.607, 23.91], [7.179, 2.177, 18.355], [6.987, 0.511, 20.247], [8.174, 0.607, 23.87], [8.853, 5.606, 16.484], [4.21, 2.356, 23.481], [7.374, 4.147, 16.747], [2.959, 5.853, 21.89], [1.622, 9.531, 18.367], [1.547, 4.105, 22.374], [2.964, 9.368, 21.892], [4.486, 4.063, 19.993], [5.691, 9.36, 22.1], [8.346, 2.114, 19.87], [5.25, 4.188, 14.835], [2.916, 4.108, 23.848], [9.468, 2.353, 23.491], [0.431, 5.854, 22.091], [9.558, 7.58, 16.686], [8.17, 7.608, 23.865], [6.801, 4.108, 22.391], [0.113, 4.104, 23.909], [10.03, 2.646, 19.036], [2.963, 2.355, 21.891], [1.937, 2.343, 18.082], [2.917, 7.609, 23.842], [10.053, 0.602, 16.846], [8.222, 9.274, 19.859], [4.826, 5.652, 18.0], [9.465, 5.853, 23.49], [2.17, 5.522, 18.125], [8.17, 4.106, 23.865], [8.22, 9.365, 21.909], [0.771, 4.093, 18.428], [0.117, 0.604, 23.912], [4.581, 9.439, 18.088], [6.805, 0.608, 22.394], [9.155, 2.934, 14.446], [5.69, 2.357, 22.101], [6.8, 7.608, 22.392], [4.326, 0.674, 19.796], [2.667, 0.577, 13.953], [0.583, 0.467, 14.108], [5.994, 6.15, 13.992], [9.259, 4.231, 12.435], [4.744, 2.504, 17.912], [0.132, 4.293, 16.446], [3.248, 4.592, 15.772], [9.874, 5.503, 18.618], [7.006, 2.499, 14.933], [2.242, 7.465, 11.601], [9.569, 7.839, 19.651], [0.875, 7.493, 18.044], [6.664, 0.6, 16.27], [7.206, 9.255, 18.102], [8.699, 9.811, 14.257], [8.552, 9.618, 16.3], [5.246, 7.737, 16.102], [2.512, 7.563, 16.625], [0.263, 2.21, 15.485], [0.545, 5.525, 11.729]]}, "structure_after_r2SCAN": {"cell_angstrom": [10.5, 10.5, 29.0], "elements": "O O O Si O Si O Si O O O Si Si O Si O Si O O Si O O O Si Si O O O Si Si O Si O Si O Si O Si O Si O O Si O Si O O O O Si O O O O O O O O O O Si O Si O Si O O O O O Si O Hf Hf O Hf O O O O O O Hf O Hf Hf O Hf O Hf O O O O O Hf Hf Hf O O Hf O Hf O O O O Hf Hf O O O Hf O O O Hf O O Hf O O O Hf O O O O O O Hf O Hf O O O Hf O O Hf O O Hf O Tm O La La O O La O La O O Tm O O O Tm O O Tm O", "tags": "11101001101000111110100100000011100101010110010010110101001111001000111022211212212212111122111211121212112121212212112221222121211121221212122111111111111111111111", "positions_angstrom": [[2.497, 5.733, 9.707], [3.636, 1.709, 11.629], [2.836, 10.466, 9.417], [3.048, 6.274, 8.318], [5.754, 5.911, 9.735], [3.704, 4.766, 5.853], [3.866, 1.414, 7.364], [3.55, 0.177, 10.886], [3.84, 6.662, 14.183], [5.513, 8.206, 5.238], [6.87, 5.039, 11.951], [8.765, 9.824, 6.171], [5.03, 0.634, 8.18], [2.208, 0.648, 5.414], [1.393, 8.728, 11.456], [4.655, 9.635, 11.667], [5.642, 7.238, 8.859], [5.046, 0.363, 9.794], [8.447, 1.532, 9.711], [8.962, 6.721, 6.362], [7.24, 10.313, 11.287], [8.94, 5.704, 7.642], [10.147, 10.12, 5.327], [2.115, 5.818, 11.285], [7.987, 1.631, 8.158], [7.657, 6.452, 5.392], [0.04, 3.918, 8.799], [5.44, 9.821, 7.289], [5.764, 9.775, 5.682], [8.961, 4.293, 8.438], [2.288, 10.09, 11.832], [5.935, 9.717, 10.677], [0.645, 1.292, 9.08], [3.611, 1.467, 5.763], [2.461, 5.691, 5.25], [6.416, 4.63, 10.471], [8.666, 0.412, 7.361], [8.271, 1.111, 11.278], [1.766, 6.825, 7.497], [1.262, 10.305, 8.97], [6.324, 6.992, 7.436], [5.164, 3.532, 10.439], [3.603, 3.282, 10.919], [6.371, 1.542, 8.23], [6.106, 6.777, 5.83], [3.593, 9.411, 14.716], [8.414, 3.063, 7.508], [5.112, 5.533, 5.427], [0.779, 9.1, 9.974], [1.471, 6.856, 5.888], [6.248, 8.455, 9.745], [9.631, 0.426, 11.812], [4.819, 0.511, 5.086], [3.16, 4.582, 11.85], [8.879, 8.308, 6.767], [2.442, 2.481, 14.75], [3.632, 4.993, 7.474], [3.628, 3.132, 5.441], [0.245, 8.71, 12.579], [0.171, 2.853, 11.216], [3.795, 7.913, 15.289], [7.884, 4.355, 9.706], [1.202, 9.896, 5.833], [1.726, 8.403, 5.353], [10.055, 10.099, 13.132], [1.096, 9.805, 7.437], [4.09, 7.516, 8.517], [7.354, 10.024, 5.354], [7.677, 2.268, 12.199], [2.45, 3.045, 9.793], [0.801, 2.785, 9.771], [10.402, 6.494, 5.62], [4.496, 9.26, 23.237], [9.753, 9.255, 23.249], [5.643, 0.507, 23.671], [3.411, 9.262, 19.439], [2.084, 3.981, 20.0], [0.716, 2.255, 21.852], [2.162, 7.418, 19.905], [5.968, 5.759, 21.852], [5.639, 4.01, 23.666], [4.62, 7.501, 19.492], [4.492, 5.757, 23.236], [8.499, 2.255, 21.666], [6.032, 0.507, 17.941], [1.834, 0.507, 22.134], [7.62, 4.079, 19.81], [5.876, 7.544, 17.865], [8.404, 5.761, 14.445], [8.619, 6.065, 19.542], [0.719, 9.257, 21.854], [8.494, 5.759, 21.665], [2.081, 0.629, 20.034], [9.739, 0.236, 19.479], [7.635, 6.289, 17.801], [1.828, 7.506, 22.13], [6.27, 3.922, 18.123], [3.568, 2.283, 19.464], [7.241, 7.53, 20.055], [3.202, 0.512, 23.61], [0.854, 0.671, 18.368], [0.396, 7.502, 23.664], [3.606, 5.717, 19.502], [5.638, 7.508, 23.668], [7.404, 2.088, 18.098], [7.231, 0.42, 20.007], [8.457, 0.507, 23.628], [9.068, 5.519, 16.265], [4.493, 2.257, 23.239], [7.547, 4.112, 16.533], [3.242, 5.754, 21.647], [1.835, 9.426, 18.127], [1.83, 4.005, 22.132], [3.247, 9.268, 21.649], [4.722, 3.956, 19.758], [5.974, 9.26, 21.857], [8.571, 2.03, 19.614], [5.312, 4.181, 14.703], [3.199, 4.008, 23.605], [9.75, 2.253, 23.249], [0.714, 5.754, 21.849], [9.767, 7.493, 16.46], [8.453, 7.508, 23.622], [7.084, 4.008, 22.148], [0.396, 4.004, 23.666], [10.25, 2.567, 18.783], [3.246, 2.255, 21.648], [2.142, 2.242, 17.838], [3.2, 7.509, 23.6], [10.254, 0.5, 16.65], [8.467, 9.184, 19.628], [5.065, 5.59, 17.824], [9.748, 5.753, 23.248], [2.396, 5.447, 17.892], [8.452, 4.006, 23.622], [8.502, 9.265, 21.666], [1.016, 4.004, 18.209], [0.4, 0.504, 23.669], [4.78, 9.346, 17.854], [7.088, 0.508, 22.151], [9.253, 2.915, 14.338], [5.973, 2.257, 21.858], [7.083, 7.508, 22.149], [4.565, 0.568, 19.585], [2.812, 0.602, 13.786], [0.712, 0.443, 13.94], [6.146, 6.133, 13.905], [9.31, 4.277, 12.392], [4.951, 2.375, 17.715], [0.383, 4.267, 16.218], [3.234, 4.674, 15.444], [10.113, 5.41, 18.406], [7.075, 2.428, 14.756], [2.377, 7.445, 11.542], [9.798, 7.752, 19.384], [1.07, 7.388, 17.823], [6.84, 0.496, 16.062], [7.413, 9.173, 17.887], [8.81, 9.785, 14.074], [8.751, 9.536, 16.112], [5.388, 7.664, 15.886], [2.674, 7.422, 16.333], [0.386, 2.17, 15.327], [0.654, 5.548, 11.804]]}, "notes_on_the_results": {"known_limit": "Where our DFT code holds a lanthanide's 4f shell in the core, it uses pslibrary's PAW files with an added f projector. That projector was set by agreement with VASP, so a repeat in VASP isn't wholly independent. "}, "run_times": ["melt and quench of 2 cells with the learned potential PET-MAD, 64 runs (164 atoms): 2,121 to 5,505 s each on 4 vCPUs (AMD EPYC, Intel Xeon).", "r²SCAN relaxation in our DFT code, 128 runs (164 atoms): 119 to 1,366 s each on 16 vCPUs (AMD EPYC, Intel Xeon).", "HSE06 single point in our DFT code, 4 runs (164 atoms): 464 to 1,400 s each on 16 vCPUs (AMD EPYC, Intel Xeon)."]}